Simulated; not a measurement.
{"fragment": "HfCp2N", "formula": "HfC10H10N", "abbreviations": {"Cp": "cyclopentadienyl, C5H5"}, "face": "HfN(100)", "about": "Part of a network of reactions for the thermal atomic layer deposition of HfN on itself. The slab was cut from the crystal at rev-vdW-DF2's lattice (a = 4.529 Å), and is 6.9 Å thick, with its lowest 50% of atoms held and Hf and N outermost. In rev-vdW-DF2 it had the lowest surface energy of 6 endings with the film's own formula, of 6 low-index faces that aren't polar, each in its smallest cell. In rev-vdW-DF2's tests of this slab with Cl, CO and an adatom, a finer k-mesh than the energies' moved an energy of adsorption by up to 0.02 eV (1.1%), a wider cell (where the site was the same) by 0.01 eV (0.6%), and more held layers by 0.07 eV (3.0%), where the percentages are of those energies' mean size. Its low work function can bring the program's warning of density in the vacuum, but 7.5 Å more vacuum moved the energies of NH₃, NH₂ and Br by at most 0.001 eV (0.1% of their binding). Vibrations are taken on a rigid slab, so by the reduced mass the stretch of a bond to one of its N, other than H's, can be a quarter or more too low.", "method": "Plane-wave PAW DFT. rev-vdW-DF2 made the structures and vibrations, from starts that learned potentials proposed, and r²SCAN+rVV10, optB88-vdW and RPBE are single points on those structures. optB88-vdW is close kin to rev-vdW-DF2, so their agreement shows little, and RPBE has no dispersion, so it binds large fragments too weakly. A star marks what is adsorbed. Each fragment is alone in its cell on a clean face, where a film that grows is crowded and rough. Energies are electronic, with no zero-point energy unless they say so. The slab is Hf60N60, with its lowest 60 atoms held, in a cell of 1.54 nm² by 27.5 Å, with a dipole correction. Its k-mesh is 2×2 shifted for structures and 3×3 shifted for energies, which are extrapolated from a Gaussian smearing of 0.2 eV. Each energy had a search for lower electronic states. rev-vdW-DF2's also tested for a magnet, and the other methods have spin only where it found one. Free molecules and solids were relaxed in rev-vdW-DF2 too, in cells and meshes of their own, and each method has one cutoff for them and the slab. Atoms count as bonded within 1.22 times the sum of their covalent radii plus 0.1 Å, and hollows of different stacking aren't told apart. Wavenumbers are with the slab held still, so by the reduced mass the stretch of a bond to one of its atoms is too low, by up to about half where that atom is much the lighter.", "search": "The learned potential PET-MAD relaxed 112 starts, which were made by docking it at random sites. It then tried 96 changes to the lowest. Another learned potential relaxed 144 more starts. DFT relaxed 5 of the proposed structures. Its state came from none of those searches' starts, but from a second search or a saddle's descent.", "known_errors": ["Against 9 binding energies of H, O and small molecules on Ru, Rh and Ir, derived from measurements, the mean absolute error was 0.33 eV (29% of the mean size) in rev-vdW-DF2, 0.49 (43%) in r²SCAN+rVV10, 0.33 (29%) in optB88-vdW and 0.29 (25%) in RPBE. In rev-vdW-DF2, all of them were too strong. RPBE's error is mostly that of NH₃ and two alkanes, which it binds too weakly or not at all. In rev-vdW-DF2, 7 differences between them of over 0.2 eV (0.61 on average) were 25% off, and 100% had the right sign. So rev-vdW-DF2 missed our pass mark (0.2 eV and 25%, with differences under 50% off and 85% right in sign). Trends between faces are barely tested. No measured case had a halogen, a precursor or a large ligand, or was on Mo or a compound.", "In all 26 whole reactions that were checked against tabulated enthalpies (of metal halides, carbonyls and RuO₄), all four methods put the way from the gaseous precursor to the film too far uphill, by a mean 1.6 to 1.9 eV a molecule (47% to 57% of the mean size). Their spread doesn't show this error, and how it's shared among the steps is unknown.", "A random 75 early fragments were searched again, about three times as hard and from another seed. In rev-vdW-DF2 that found a state over 0.1 eV lower (3% of a mean formation energy) in 6 of them, by at most 0.8 eV. The larger ones among them had had about 50 to 65 starts on PET-MAD, where later ones have 112."], "first_starts_that_became_something_else_on_PET-MAD": {"Hf(cyclo[CH(N)CHCHCHCH])(Cp)*": 13, "Hf(cyclo[CCHCHCHCH])Cp(NH)*": 9, "HfH(cyclo[CCHCHCHCH])CpN*": 4, "Hf([CH]1[CH][CH][CH]([CH]2[CH][CH][CH][CH]2)[CH]1)N*": 1}, "formation_energy_eV": {"reaction": "Hf(solid) + 10 CH4(g) + NH3(g) → HfCp2N* + 16.5 H2(g)", "rev-vdW-DF2": 7.88, "r²SCAN+rVV10": 8.59, "optB88-vdW": 7.42, "RPBE": 11.36, "range": "3.94 eV, 45% of their mean size (1.17 eV without RPBE)", "signs": "agree"}, "in_rev-vdW-DF2": {"bonded": "Hf to 4 Hf and 1 N; C to 1 Hf (×3); N to 1 Hf", "bonds_to_the_slab_Å": {"Hf1–N(s)": [2.24], "Hf1–Hf(s)": [3.02, 3.04, 3.43, 3.58], "C14–Hf(s)": [2.8], "C16–Hf(s)": [2.39], "C18–Hf(s)": [2.68], "N22–Hf(s)": [1.99]}, "own_bonds_Å": {"Hf1–C2": 2.65, "Hf1–C4": 2.53, "C2–C4": 1.44, "Hf1–C6": 2.47, "C4–C6": 1.42, "Hf1–C8": 2.53, "C6–C8": 1.43, "Hf1–C10": 2.65, "C2–C10": 1.41, "C8–C10": 1.42, "C12–C14": 1.42, "Hf1–C16": 2.46, "C14–C16": 1.49, "Hf1–H17": 2.07, "C16–H17": 1.17, "C16–C18": 1.49, "C12–C20": 1.42, "C18–C20": 1.42, "Hf1–N22": 1.9}, "bader_charge_e": -1.34, "bader_charges_e": {"Hf1": 1.87, "C2": -0.22, "C4": -0.21, "C6": -0.15, "C8": -0.16, "C10": -0.11, "C12": -0.12, "C14": -0.2, "C16": -0.44, "C18": -0.21, "C20": -0.13, "N22": -1.44}, "work_function_eV": {"clean": 2.87, "with_it": 3.04}, "d_band_centre_of_the_bonded_atoms_when_clean_eV": 1.44, "largest_move_of_a_slab_atom_Å": 0.38, "wavenumbers_cm-1": "52 74 86 93 98 106 129 166 174 196 215 219 233 265 274 302 564 593 596 600 601 663 680 705 737 751 760 779 789 793 820 822 826 855 873 896 911 970 991 1013 1033 1035 1042 1047 1104 1111 1190 1224 1227 1336 1340 1353 1368 1375 1406 1410 2201 3018 3058 3063 3082 3083 3099 3127 3138 3150", "poses_and_their_eV_above_it_on_the_structures_mesh": [["Hf to 4 Hf and 1 N; C to 1 Hf (×3); N to 1 Hf", 0.0], ["Hf to 4 Hf and 1 N; C to 1 Hf (×4); N to 1 Hf", 0.42], ["Hf to 4 Hf and 1 N; C to 1 Hf (×2); H to 1 Hf; C to 2 Hf; N to 1 Hf", 0.49], ["Hf to 4 Hf and 1 N; C to 1 Hf (×2); H to 1 Hf (×2); N to 1 Hf", 0.64]], "structure_Å": "Hf1 0.00 0.00 2.26; C2 1.54 -2.08 2.80; H3 2.28 -2.61 2.17; C4 0.16 -2.43 2.96; H5 -0.35 -3.25 2.44; C6 -0.36 -1.67 4.04; H7 -1.38 -1.70 4.42; C8 0.69 -0.85 4.54; H9 0.62 -0.16 5.38; C10 1.87 -1.12 3.78; H11 2.84 -0.65 3.92; C12 3.09 3.64 2.56; H13 4.08 4.05 2.77; C14 2.79 2.26 2.38; H15 3.48 1.45 2.61; C16 1.31 2.08 2.34; H17 0.90 1.55 3.30; C18 0.80 3.48 2.32; H19 -0.24 3.70 2.57; C20 1.88 4.38 2.52; H21 1.79 5.45 2.72; N22 -1.76 0.72 2.19; Hf(s) -2.09 0.83 0.23; Hf(s) -1.26 -2.36 -0.12; Hf(s) 1.91 -1.58 -0.11; Hf(s) 1.15 1.65 -0.01; N(s) -0.05 -0.36 0.05; Hf(s) 4.16 2.37 -0.06; Hf(s) 0.35 4.67 -0.04"}, "notes_on_the_results": {"doubts": ["It has a ring that lies on the slab, and holds its Hf by only one carbon, so it's well on the way to splitting."]}, "run_times": ["a search for a fragment's poses with the learned potential PET-MAD (142 atoms): 1,350 s on 16 vCPUs (AMD EPYC).", "relaxations with a learned potential, and not DFT (142 atoms): 44 s on one shared H100.", "rev-vdW-DF2 relaxation of a slab, 6 runs (120 to 142 atoms): 125 to 4,247 s each on 16 vCPUs (AMD EPYC, Intel Xeon).", "a run of the DFT code that needed more memory, 2 runs (120 to 142 atoms): 269 to 345 s each on 16 vCPUs (AMD EPYC).", "rev-vdW-DF2 single point on a slab, with a search for lower electronic states, 2 runs (120 to 142 atoms): 590 to 1,102 s each on 32 vCPUs (AMD EPYC, Intel Xeon).", "r²SCAN+rVV10 single point on a slab, with a search for lower electronic states, 2 runs (120 to 142 atoms): 544 to 994 s each on 16 vCPUs (AMD EPYC, Intel Xeon).", "optB88-vdW single point on a slab, with a search for lower electronic states, 2 runs (120 to 142 atoms): 228 to 323 s each on 16 vCPUs (AMD EPYC, Intel Xeon).", "RPBE single point on a slab, with a search for lower electronic states, 2 runs (120 to 142 atoms): 226 to 254 s each on 16 vCPUs (AMD EPYC, Intel Xeon).", "rev-vdW-DF2 single point on a slab, with a search for lower electronic states (120 atoms): 122 s on 16 vCPUs (AMD EPYC).", "rev-vdW-DF2 force constants of an adsorbate by finite differences in the DFT code, 4 runs (142 atoms): 1,866 to 4,847 s each on 16 vCPUs (AMD EPYC, Intel Xeon)."]}